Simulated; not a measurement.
{"material": "amorphous In₈₄Sn₆Ga₅Zn₅ oxide", "nominal_atomic_percent": {"Ga": 2.0, "In": 33.53, "O": 60.08, "Sn": 2.4, "Zn": 2.0}, "how_its_cells_were_made": "The learned potential PET-MAD-S 1.6 cooled 6 melts of about 102 atoms (starting temperature 3000 to 3400 K) at 71 to 590 K/ps, with its pressure corrected to DFT's, to 45% of their starting temperature, and then to 300 K in a few ps. VASP, in r²SCAN+rVV10 without spin, then relaxed each glass's atoms and volume at 0 K. Springs kept the hot anions from pairing. So fast a quench leaves more disorder than a real glass has, and the composition may really crystallise or unmix.", "cell": "Number 6 of 6. One cell's values scatter about the glass's.", "atoms_in_the_cell": {"Ga": 2, "In": 34, "O": 62, "Sn": 3, "Zn": 2}, "structure": {"method": "A learned potential's quench, last relaxed in r²SCAN+rVV10 by our DFT code.", "cubic_cell_side_angstrom": 11.042, "positions_angstrom": {"Ga": [[1.22, 3.94, 9.15], [9.25, 2.21, 5.84]], "In": [[5.69, 9.67, 9.88], [8.05, 5.06, 4.68], [0.34, 0.25, 10.21], [8.3, 0.05, 8.91], [1.39, 6.72, 6.63], [4.39, 7.26, 8.05], [0.88, 1.86, 7.14], [2.45, 9.17, 4.32], [2.11, 6.1, 3.48], [5.5, 10.24, 2.67], [5.13, 10.53, 6.63], [8.66, 10.66, 1.25], [9.59, 5.41, 7.55], [5.46, 4.46, 2.43], [10.21, 7.9, 4.56], [10.26, 5.76, 1.5], [4.92, 6.98, 4.83], [1.1, 3.1, 1.43], [6.35, 2.05, 4.9], [7.45, 8.01, 7.32], [0.95, 8.73, 1.39], [3.56, 3.94, 6.31], [0.15, 0.39, 3.42], [3.19, 0.09, 0.75], [8.65, 2.68, 2.47], [7.16, 5.87, 10.01], [3.96, 4.3, 10.16], [1.79, 6.64, 10.17], [8.11, 10.28, 4.47], [4.32, 7.38, 1.32], [7.44, 7.22, 2.18], [9.19, 2.92, 10.25], [9.43, 8.25, 10.25], [6.68, 3.1, 7.96]], "O": [[4.63, 5.67, 6.6], [1.9, 9.82, 10.64], [10.59, 6.19, 5.77], [2.87, 7.38, 5.24], [1.65, 1.45, 0.33], [1.92, 4.95, 5.36], [7.9, 6.12, 6.42], [8.9, 9.06, 6.0], [9.44, 0.89, 10.48], [0.75, 4.82, 2.64], [2.33, 7.17, 1.2], [0.01, 7.11, 0.06], [4.4, 8.53, 3.3], [7.17, 1.77, 9.5], [6.96, 3.51, 3.43], [7.4, 9.25, 2.62], [2.53, 2.19, 6.03], [5.98, 6.12, 1.0], [6.12, 10.91, 4.69], [1.78, 10.28, 2.61], [5.49, 1.71, 6.82], [7.72, 9.68, 10.6], [6.91, 0.77, 1.71], [6.81, 10.06, 7.93], [0.67, 8.83, 5.96], [4.75, 9.36, 0.73], [2.9, 3.7, 8.39], [4.83, 0.64, 10.51], [8.45, 4.3, 8.92], [9.94, 1.16, 2.01], [3.85, 6.4, 10.04], [10.56, 3.37, 6.52], [4.04, 5.81, 3.0], [2.24, 7.68, 8.29], [4.19, 9.59, 8.34], [0.15, 2.48, 9.12], [6.17, 7.57, 9.13], [1.49, 2.09, 3.3], [9.19, 6.54, 3.2], [5.56, 8.31, 6.32], [9.56, 3.72, 4.08], [10.35, 9.66, 0.54], [0.55, 5.53, 8.47], [1.06, 11.02, 8.11], [10.19, 3.76, 0.86], [1.87, 4.44, 10.84], [8.41, 1.31, 4.43], [8.52, 6.65, 0.46], [5.81, 4.4, 9.29], [7.58, 3.28, 0.69], [6.53, 6.18, 3.77], [8.76, 7.02, 8.74], [4.69, 3.27, 0.83], [7.69, 3.29, 6.15], [4.11, 0.78, 2.54], [0.08, 0.61, 5.51], [9.95, 9.65, 8.72], [3.39, 10.78, 5.25], [9.89, 9.76, 3.5], [4.47, 3.03, 4.38], [9.27, 0.83, 7.2], [0.87, 7.78, 3.33]], "Sn": [[10.55, 10.19, 6.87], [6.14, 1.93, 0.24], [3.16, 1.49, 4.22]], "Zn": [[2.33, 9.63, 8.68], [0.19, 4.29, 4.81]]}}, "density": {"method": "The volume that VASP's r²SCAN+rVV10 gave after the learned potential's quench.", "known_error": "It was 4% from the measured density (root mean square) in 45 oxide glasses and dense films.", "g_per_cm3": 6.81}, "thermal_conductivity": {"method": "Calculated by the harmonic theory of Allen and Feldman, in r²SCAN+rVV10 without spin, by our plane-wave PAW DFT code. That relaxed the cell's atoms again at its volume, to 0.003 eV/Å, and found its force constants by perturbation theory, at 500 eV and Γ. They were interpolated to 4×4×4 wavevectors, with the long-ranged forces of the Born charges. A mode's diffusivity sums its couplings to the others by the heat flux, and we gave that sum's delta function a Gaussian's standard deviation of 0.95 meV, which is four spacings of the lower half of the modes. The modes have Bose–Einstein statistics, and the structure is frozen at every temperature. Anharmonicity, the long free paths of sound waves, any electrons' heat and a film's interfaces are left out.", "known_error": "It usually reads low, and it failed its check on films. For about 55 bulk oxide glasses at room temperature, it gave a median 0.8 of the measured value, and 0.65 to 1.1 for eight in ten. About a quarter of those were measured as diffusivities, which we multiplied by our own heat capacities. For 19 oxide and nitride films the median was 0.8 too, but that range was 0.5 to 1.6, and it predicted the changes between one laboratory's films no better than assuming none. In–Zn and In–Ga–Zn oxides read 0.45 to 0.75, and no oxide of Hf or Zr could be checked. Other temperatures are nearly unchecked, and the cold values can be much lower still, as Si₃N₄'s was at 100 K.", "cautions": ["Some of these results are doubtful; see the notes after them."], "at_300_k_w_per_m_k": 0.799, "along_x_y_and_z_at_300_k_w_per_m_k": [0.845, 0.775, 0.778], "by_temperature_w_per_m_k": {"100 K": 0.451, "150 K": 0.592, "200 K": 0.689, "250 K": 0.755, "300 K": 0.799, "400 K": 0.853, "500 K": 0.881, "600 K": 0.898}, "notes_on_the_results": {"cautions": ["In this cell, the Bragg reflections are near or over our limit for a glass, so there may be some crystalline order."]}}, "dielectric_response": {"method": "Perturbation theory in r²SCAN+rVV10 by our DFT code, on a shifted 2×2×2 mesh, with the ions' part from the harmonic modes at Γ. One soft mode can dominate that part in a cell.", "known_error": "These weren't themselves checked against measurements. In 356 oxide cells both constants were a median 2% above those of a method in VASP, whose static constant erred by about 25% against measured oxides. That one was 1.6 to 1.8 times too high for five of nine films with much La or Zr, and only 0.4 to 0.6 of the four highest measured constants, those of Nb₂O₅, SrTa₂O₆, LaLuO₃ and a bismuth borate.", "electronic_dielectric_constant": 4.47, "static_dielectric_constant": 16.4, "mean_born_charges_e": {"Ga": 2.83, "In": 3.27, "O": -2.14, "Sn": 3.87, "Zn": 2.18}}, "notes_on_the_results": {"remarks": ["1 of the 6 melts showed Bragg peaks at first, and ended amorphous only when cooled again, faster."]}, "run_times": ["r²SCAN+rVV10 relaxation, perturbation theory with a field and Allen–Feldman sums in our DFT code (103 atoms): 713 s on 16 vCPUs (AMD EPYC)."]}